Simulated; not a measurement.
{"formula": "Mn2WGe", "space_group": "Pmmm", "property": "magnetocrystalline anisotropy and orbital moments", "method": {"name": "r²SCAN with spin–orbit coupling, in the projected form, by second variation, summed by tetrahedra", "program": "dft", "known_error": "On 20 ferromagnetic metals in our tests, given their measured structures and orders, it had the measured easy direction for 16 and the anisotropy constant within a factor of two for 10, but another order can reverse its sign. r²SCAN has no unique form for spins that can tilt. On 60 random magnets with small cells, in the DFT code but with smearing, older PAW data and coarser k-meshes, the spin–orbit part in its multicollinear form, which we trust less, differed from the projected form's by a median of 21%, and had the other sign for 6. In the projected form, second variation came within 10% of self-consistent runs for 56 of the 58 of those that had both."}, "notes": ["These values belong to the calculated collinear order, which may well not be the real one, and another order would have others.", "In the calculated order, spins are opposed in all of the Mn–Mn pairs at 2.65 Å and in none at 2.77 Å. The real crystal's pattern can be another.", "With so heavy an element, second variation can be a third off a self-consistent result.", "An element's sites are numbered as they come in the structure.", "The remaining notes are on the crystal's structure and ground state.", "r²SCAN can give a metal moments that are too large, or that the real one lacks, and can choose the wrong order."], "caution": "The crystal's structure or ground state is in some doubt; see the notes after the results.", "structure": {"cell": {"a": 3.1, "b": 3.318, "c": 5.418}, "sites": [["Mn", "2q", 0, 0, 0.2558], ["W", "1f", 0.5, 0.5, 0], ["Ge", "1h", 0.5, 0.5, 0.5]], "relaxed_in": "r²SCAN", "starting_structure": "a calculated one from the Alexandria database"}, "values": {"anisotropy_constant_MJ_per_m3": 5.59, "anisotropy_energy_meV_per_magnetic_atom": 0.97, "easy_axis": "a", "hard_axis": "b", "direction_is_clear_of_the_k_point_error": true, "orbital_moments_μB": {"spins along a": {"Mn": 0.05}, "spins along c": {"Mn": 0.065}}}, "ground_state": {"method": "r²SCAN", "program": "dft", "energy_above_hull_meV_per_atom": 199, "magnetic_order": "antiferromagnetic"}, "notes_on_the_results": {"notes": ["Spin–orbit coupling is added to the collinear state by second variation. In r²SCAN the spin moments within atomic spheres are Mn ±2.96 μB.", "The easiest direction is a. Spins along c cost 0.97 meV per magnetic atom more, and along b, the hardest, 1.68. The barrier between the first two is K = 5.59 MJ/m³, to within about 0.22 from the k-points and how they are summed.", "In meV per magnetic atom, the energy along c less that along a is made of +1.03 from spin–orbit coupling in second variation with smearing, −0.02 from removing the smearing and −0.03 from the dipolar fields between the atoms (without a sample's shape). Half the change in each element's spin–orbit energy is Mn +0.25, W +0.78, Ge −0.16. That splits what two elements cause together equally between them, and would add up to the first part if second order were exact.", "Orbital moments are means over a site's atoms, projected on orthogonalised (Löwdin) atomic orbitals, in second variation, and positive where parallel to the atom's spin.", "The dipolar part is summed over the spin density of the run without spin–orbit coupling. It leaves out each atom's field on itself, taking an atom to be all the points that lie nearest to it.", "In its projected form, r²SCAN sees the spin density only along the direction that is being tested, so a tilt of the spins away from that direction has no exchange field.", "The finest k-mesh has 3,168 points. The directions' energies are summed on it by tetrahedra, which have no smearing but converge more slowly with the k-mesh. The density, the spin and orbital moments and the elements' shares have a Gaussian smearing of 0.1 eV. The PAW data and the cutoff, of 528 eV, are the defaults of the DFT code.", "The anisotropy is for 0 K, and includes the dipolar energy. We haven't tested the orbital moments against measurements. The anisotropy belongs to the distorted crystal, and can be quite different in space group P4/mmm, with which the relaxation began.", "The remaining notes are on the crystal's structure and ground state.", "The crystal's relaxation began in space group P4/mmm with 4 atoms in the primitive cell, and didn't keep that symmetry.", "Against the structure on which the magnetic orders were first compared, the lowest one's relaxation strains the crystal by up to 4.7% and shifts atoms by up to 0.04 Å."]}, "run_times": {"this_property": ["r²SCAN single point (8 atoms, 396 k-points, spin-polarised): 16 s on 4 vCPUs (Intel Xeon).", "NumPy and SciPy, dipolar sum over the spin density: 2 s on 4 vCPUs (Intel Xeon).", "r²SCAN single point with force-theorem magnetic anisotropy, continued from the converged state (8 atoms, 396 k-points, 3,168-point k-mesh for the non-self-consistent bands, spin-polarised): 3.1 min on 4 vCPUs (Intel Xeon).", "Together these used 14 vCPU-minutes."]}}